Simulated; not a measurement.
{"material": "amorphous Hf₀.₆Sc₀.₄O₁.₃₁N₀.₃₃ on GaN", "family": "amorphous insulators on GaN and silicon carbide", "design": {"channel": "GaN", "host": "Hf", "guest": "Sc", "share": 0.4, "nitrogen": 0.2}, "what": "one cell of amorphous Hf₀.₆Sc₀.₄O₁.₃₁N₀.₃₃", "formula": "Hf24Sc16N14O51", "method": "Quenched from the melt with the learned potential PET-MAD, which also gave the vibrations, and relaxed with its cell in r²SCAN (our DFT code). The gap with vibrations is from one snapshot, so its difference from the gap at rest is noisy. A gap is at Γ. It passes over one filled level for every 20 anions, and up to as many empty ones that are spread over fewer than ten atoms. The optical permittivity is from r²SCAN in VASP.", "check_against_measurements": {"summary": "Barriers for holes were compared with 18 photoemission values from three groups, mostly of simple oxides on GaN. A change of insulator within one group's values was 0.63 eV off, against 1.03 eV for predicting no change, but among the metal oxides alone it was hardly better than predicting no change. Barriers for electrons failed the same check (1.6 eV off, no better than no change), and oxynitrides, the interface's own dipole and the other properties are unchecked.", "properties": {"barrier for holes": {"bar": "missed, with an error in a change of 0.63 eV, where 0.5 was allowed and predicting no change gives 1.03", "least_change_taken_as_resolved": "0.65 eV"}}, "failed": {"barrier for electrons": "an error in a change of 1.63 eV, against a bar of 0.50 and 1.60 for predicting no change"}}, "known_limit": "Against 12 measured cases on GaN and SiC, ten of this method's conduction edges were within about 0.8 eV, as often high as low. MgO's was about 3 eV too low, and that of an oxide of Al and Ti 1.5 eV too high. So a change in the barrier for electrons between insulators was no better than predicting none.", "caveats": ["By our own rule, a cell is partly crystallised if its cations' strongest Bragg peak is over half a perfect crystal's. Glassy ones have 0.15 to 0.4 of it, and some lie between.", "The hybrid's gaps of these glasses can miss those of real films by about 2 eV either way. Silica's is 9.9 eV against a measured 8.9 (Afanas'ev and Stesmans, 2000), and MgO's barriers on GaN are 2.3 eV for holes and 0.1 for electrons, against a measured 1.2 and 2.8 (Supardan and colleagues, 2019)."], "quench_ps": 13.8, "partly_crystallised": false, "density_g_cm3": 7.099, "optical_permittivity_zz": 4.561, "gap_ev": {"r2scan": 3.253, "hse06": 4.159, "dielectric_dependent_pbe0": 4.653, "dielectric_dependent_pbe0_with_vibrations": 4.588}, "cations": {"Hf": {"anions_around": 6.0, "median_bond_angstrom": 2.126}, "Sc": {"anions_around": 5.75, "median_bond_angstrom": 2.115}}, "largest_force_left_ev_angstrom": 0.091, "structure_from_learned_potential": {"lattice_angstrom": [[11.222, 0.0, 0.0], [0.0, 11.222, 0.0], [0.0, 0.0, 11.222]], "sites_fractional": [["O", 0.0346, 0.3064, 0.9864], ["O", 0.0384, 0.262, 0.675], ["O", 0.6839, 0.6733, 0.0065], ["O", 0.1955, 0.4998, 0.1295], ["O", 0.0154, 0.6014, 0.9517], ["O", 0.3514, 0.5972, 0.6443], ["Hf", 0.8853, 0.2732, 0.4324], ["Hf", 0.6547, 0.2793, 0.6653], ["Sc", 0.5006, 0.7072, 0.0138], ["Hf", 0.4096, 0.0332, 0.9583], ["Hf", 0.5249, 0.3259, 0.9542], ["Hf", 0.4425, 0.7565, 0.5223], ["Hf", 0.3515, 0.2067, 0.7203], ["N", 0.4918, 0.5095, 0.9104], ["O", 0.2419, 0.0858, 0.6383], ["O", 0.8635, 0.4295, 0.8437], ["Hf", 0.0791, 0.1236, 0.5723], ["N", 0.5827, 0.6393, 0.5683], ["O", 0.9112, 0.3115, 0.2416], ["Sc", 0.212, 0.2682, 0.0052], ["O", 0.3361, 0.1112, 0.1168], ["O", 0.6798, 0.3834, 0.0295], ["Sc", 0.0767, 0.6388, 0.1238], ["Hf", 0.0384, 0.4488, 0.8716], ["O", 0.2863, 0.3461, 0.6197], ["O", 0.5612, 0.8745, 0.5908], ["N", 0.2852, 0.4081, 0.3511], ["O", 0.2173, 0.7173, 0.2288], ["O", 0.9364, 0.0832, 0.9522], ["Sc", 0.1092, 0.3925, 0.5863], ["Sc", 0.2476, 0.8383, 0.0666], ["Hf", 0.9426, 0.199, 0.0965], ["O", 0.5302, 0.3024, 0.2406], ["Sc", 0.5169, 0.586, 0.7433], ["O", 0.4192, 0.0174, 0.7656], ["O", 0.3717, 0.3447, 0.0548], ["N", 0.8174, 0.614, 0.5191], ["O", 0.381, 0.1407, 0.3502], ["Hf", 0.2, 0.8215, 0.3789], ["O", 0.9029, 0.865, 0.882], ["O", 0.5411, 0.1541, 0.0164], ["N", 0.8976, 0.0912, 0.4968], ["Sc", 0.9454, 0.9285, 0.0502], ["Hf", 0.9792, 0.6155, 0.4268], ["O", 0.7855, 0.8689, 0.4767], ["Sc", 0.981, 0.7252, 0.8075], ["O", 0.6634, 0.4642, 0.7395], ["Hf", 0.6742, 0.5, 0.4721], ["N", 0.7986, 0.6691, 0.7693], ["O", 0.2513, 0.9468, 0.923], ["Hf", 0.6535, 0.03, 0.0909], ["O", 0.0702, 0.8099, 0.0674], ["O", 0.0885, 0.2229, 0.4182], ["Sc", 0.3221, 0.5737, 0.26], ["N", 0.001, 0.4341, 0.4508], ["O", 0.3926, 0.8549, 0.3757], ["O", 0.1561, 0.773, 0.7819], ["N", 0.0501, 0.5328, 0.7008], ["N", 0.7199, 0.2182, 0.3621], ["O", 0.1203, 0.98, 0.4452], ["Hf", 0.5957, 0.0105, 0.7126], ["N", 0.5122, 0.2621, 0.782], ["O", 0.411, 0.6143, 0.4097], ["O", 0.2752, 0.8199, 0.5784], ["O", 0.2912, 0.1766, 0.8801], ["O", 0.2275, 0.9434, 0.2403], ["Hf", 0.7055, 0.3312, 0.2115], ["Hf", 0.4128, 0.9852, 0.2453], ["Hf", 0.1799, 0.6689, 0.6425], ["Sc", 0.3501, 0.2744, 0.2274], ["N", 0.533, 0.3702, 0.5123], ["O", 0.9942, 0.5646, 0.256], ["Hf", 0.9582, 0.9001, 0.5081], ["Sc", 0.1343, 0.0927, 0.2881], ["O", 0.3117, 0.6974, 0.9734], ["Hf", 0.3755, 0.4586, 0.5012], ["O", 0.7384, 0.1422, 0.7521], ["Hf", 0.5412, 0.2194, 0.4102], ["O", 0.154, 0.2469, 0.1849], ["O", 0.1636, 0.6425, 0.4624], ["O", 0.0128, 0.7967, 0.3686], ["Hf", 0.8504, 0.5068, 0.6744], ["Sc", 0.7278, 0.0418, 0.4381], ["O", 0.5549, 0.7419, 0.825], ["Hf", 0.3271, 0.5206, 0.9911], ["N", 0.7851, 0.3692, 0.5612], ["O", 0.7695, 0.8967, 0.0691], ["O", 0.6126, 0.9669, 0.9078], ["O", 0.2176, 0.4177, 0.8876], ["O", 0.7485, 0.9072, 0.7225], ["O", 0.7655, 0.1678, 0.1125], ["Sc", 0.7161, 0.5211, 0.9131], ["O", 0.9965, 0.0539, 0.1836], ["O", 0.5948, 0.0207, 0.2654], ["O", 0.0028, 0.7552, 0.6063], ["Hf", 0.7214, 0.7518, 0.6079], ["Sc", 0.2343, 0.9339, 0.7436], ["Hf", 0.7221, 0.8094, 0.8937], ["N", 0.5962, 0.1221, 0.5592], ["N", 0.4483, 0.8963, 0.084], ["O", 0.709, 0.4805, 0.3025], ["Sc", 0.0938, 0.396, 0.2886], ["O", 0.4381, 0.5866, 0.1338], ["O", 0.024, 0.9845, 0.6817], ["Sc", 0.8814, 0.0345, 0.7875]]}, "structure_after_r2scan": {"lattice_angstrom": [[11.482, 0.111, 0.106], [0.111, 11.112, -0.419], [0.106, -0.419, 11.046]], "sites_fractional": [["O", 0.0423, 0.3035, 0.9849], ["O", 0.0711, 0.2915, 0.6857], ["O", 0.7033, 0.6629, 0.0125], ["O", 0.192, 0.4772, 0.1421], ["O", 0.9758, 0.5598, 0.9609], ["O", 0.3345, 0.6206, 0.6214], ["Hf", 0.8768, 0.277, 0.4241], ["Hf", 0.6631, 0.2795, 0.6702], ["Sc", 0.5227, 0.6854, 0.0302], ["Hf", 0.4028, 0.0011, 0.9567], ["Hf", 0.5467, 0.3467, 0.9381], ["Hf", 0.4323, 0.7531, 0.5247], ["Hf", 0.3254, 0.2418, 0.7499], ["N", 0.4751, 0.5239, 0.9124], ["O", 0.2363, 0.107, 0.652], ["O", 0.8851, 0.4146, 0.7915], ["Hf", 0.0761, 0.1352, 0.5844], ["N", 0.5755, 0.6309, 0.58], ["O", 0.9431, 0.2999, 0.2515], ["Sc", 0.2158, 0.2625, 0.0121], ["O", 0.3854, 0.1019, 0.1177], ["O", 0.7009, 0.4064, 0.0332], ["Sc", 0.0753, 0.6208, 0.1134], ["Hf", 0.0504, 0.4192, 0.838], ["O", 0.3021, 0.3659, 0.6269], ["O", 0.5565, 0.8694, 0.5848], ["N", 0.2658, 0.4196, 0.3833], ["O", 0.2022, 0.7193, 0.2179], ["O", 0.9385, 0.0723, 0.9445], ["Sc", 0.1426, 0.3912, 0.5457], ["Sc", 0.2461, 0.8131, 0.0684], ["Hf", 0.9473, 0.1987, 0.0889], ["O", 0.514, 0.3362, 0.2805], ["Sc", 0.573, 0.583, 0.7646], ["O", 0.4154, 0.9762, 0.7628], ["O", 0.3769, 0.3418, 0.0482], ["N", 0.8067, 0.6227, 0.4997], ["O", 0.3902, 0.1431, 0.3542], ["Hf", 0.1978, 0.8353, 0.3749], ["O", 0.9065, 0.8388, 0.8736], ["O", 0.5754, 0.2248, 0.0681], ["N", 0.8974, 0.1033, 0.4749], ["Sc", 0.9359, 0.9249, 0.045], ["Hf", 0.9657, 0.635, 0.4074], ["O", 0.7821, 0.8802, 0.4828], ["Sc", 0.0427, 0.7132, 0.8736], ["O", 0.6559, 0.4185, 0.8038], ["Hf", 0.6734, 0.4955, 0.4678], ["N", 0.7669, 0.644, 0.7579], ["O", 0.2539, 0.9147, 0.9274], ["Hf", 0.6486, 0.0578, 0.0869], ["O", 0.0529, 0.794, 0.0514], ["O", 0.0929, 0.2378, 0.4365], ["Sc", 0.2988, 0.5788, 0.2812], ["N", 0.9991, 0.4665, 0.471], ["O", 0.3846, 0.8442, 0.3692], ["O", 0.1425, 0.8004, 0.7635], ["N", 0.0715, 0.5532, 0.7144], ["N", 0.7149, 0.2273, 0.354], ["O", 0.1183, 0.9942, 0.4485], ["Hf", 0.5811, 0.0208, 0.7145], ["N", 0.5006, 0.232, 0.7834], ["O", 0.4297, 0.6064, 0.3986], ["O", 0.2671, 0.8378, 0.5698], ["O", 0.2782, 0.1402, 0.8926], ["O", 0.2304, 0.9536, 0.2352], ["Hf", 0.6762, 0.3301, 0.1993], ["Hf", 0.4177, 0.9719, 0.2455], ["Hf", 0.1613, 0.685, 0.6222], ["Sc", 0.3627, 0.2661, 0.2271], ["N", 0.5431, 0.3701, 0.5393], ["O", 0.991, 0.5517, 0.2445], ["Hf", 0.9505, 0.9139, 0.4963], ["Sc", 0.1235, 0.0967, 0.2916], ["O", 0.2062, 0.6465, 0.9646], ["Hf", 0.3918, 0.471, 0.5136], ["O", 0.7376, 0.1405, 0.7569], ["Hf", 0.5407, 0.2199, 0.4219], ["O", 0.1794, 0.2352, 0.1922], ["O", 0.1684, 0.6609, 0.4304], ["O", 0.0068, 0.8136, 0.3469], ["Hf", 0.8875, 0.5218, 0.6417], ["Sc", 0.7272, 0.043, 0.4223], ["O", 0.5586, 0.7475, 0.8587], ["Hf", 0.3196, 0.5103, 0.9947], ["N", 0.7842, 0.3813, 0.566], ["O", 0.7606, 0.9144, 0.0508], ["O", 0.5828, 0.0091, 0.9223], ["O", 0.2338, 0.3773, 0.8693], ["O", 0.7251, 0.9017, 0.7411], ["O", 0.7796, 0.1753, 0.1124], ["Sc", 0.7875, 0.5118, 0.9244], ["O", 0.0028, 0.0543, 0.171], ["O", 0.5944, 0.0173, 0.2584], ["O", 0.9972, 0.7552, 0.5712], ["Hf", 0.7093, 0.7534, 0.6024], ["Sc", 0.244, 0.9469, 0.7419], ["Hf", 0.7286, 0.7897, 0.8926], ["N", 0.6083, 0.1149, 0.5536], ["N", 0.4314, 0.8629, 0.0825], ["O", 0.7083, 0.4828, 0.294], ["Sc", 0.0957, 0.3982, 0.2839], ["O", 0.3993, 0.6058, 0.1321], ["O", 0.9973, 0.0032, 0.6703], ["Sc", 0.8643, 0.0169, 0.7915]]}, "run_times": ["r²SCAN and HSE06 on the channel's crystal in our DFT code (4 atoms): 11 s on 16 vCPUs (Intel Xeon).", "melt, quench and vibrations of the glass with PET-MAD, 6 runs (105 atoms): 1,985 to 2,296 s each on 4 vCPUs (AMD EPYC).", "r²SCAN relaxation of the glass in our DFT code, 6 runs (105 atoms): 165 to 854 s each on 16 vCPUs (AMD EPYC, Intel Xeon).", "levels of the glass in our DFT code, once with HSE06 and twice with dielectric-dependent PBE0, 6 runs (105 atoms): 443 to 799 s each on 16 vCPUs (AMD EPYC, Intel Xeon).", "melt and quench of the insulator on the channel with PET-MAD, 10 runs (287 atoms): 928 to 1,371 s each on 16 vCPUs (AMD EPYC, Intel Xeon).", "r²SCAN relaxation of the stack in our DFT code, 10 runs (377 atoms): 457 to 1,034 s each on 16 vCPUs (AMD EPYC, Intel Xeon)."]}